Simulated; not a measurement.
{"formula": "LiPbCeBr6", "space_group": "P-31c", "property": "refractive index and optical absorption", "method": {"name": "r²SCAN+U by independent particles, moved to HSE06's gap, without excitons, local fields, phonons or spin–orbit coupling", "program": "dft", "known_error": "We have no test on magnets, and in our tests on 54 other crystals with direct gaps over 1.2 eV, it missed the refractive index measured below the gap by 3% on average."}, "notes": ["Spin–orbit coupling, which is left out, splits a partly filled f shell, and may change the gap and this spectrum markedly.", "The onsets share the error of HSE06's gap. We have no test on such magnets, and in our tests on 44 magnetic insulators of 3d metals HSE06 missed the measured gap by 0.7 eV on average.", "The remaining notes are on the crystal's structure and ground state.", "In our tests on UO₂, CeO₂ and CeF₃, the gap in r²SCAN+U was about 1 to 3 eV too narrow (against the measured gaps in Chen and Kaltsoyannis, J. Phys. Chem. C 126, 11426, 2022; Lukens et al., Chemical Science, 2023; and Itoh et al., Journal of Luminescence, 2009).", "With spin–orbit coupling a gap in r²SCAN+U is usually too narrow, so it needn't be nearer the real one than the gap without.", "r²SCAN+U can choose the wrong magnetic order, or give one to a crystal that really has none."], "caution": "Some of these results are doubtful; see the notes after them.", "structure": {"cell": {"a": 7.216, "c": 13.245}, "sites": [["Li", "2c", "1/3", "2/3", 0.25], ["Pb", "2b", 0, 0, 0], ["Ce", "2d", "2/3", "1/3", 0.25], ["Br", "12i", 0.0163, 0.3581, 0.1285]], "relaxed_in": "r²SCAN+U (U = 1 eV on Ce)", "starting_structure": "a calculated one from the Alexandria database"}, "values": {"refractive_index_at_long_wavelengths": 1.84, "electronic_permittivity": 3.39, "refractive_index_at_589_nm": 1.88, "refractive_index_at_589_nm_by_polarisation": {"across c": 1.88, "along c": 1.87}, "birefringence_at_long_wavelengths": 0.014, "birefringence_at_589_nm": 0.014, "abbe_number": 34, "onset_of_direct_absorption_at_1_per_μm_eV": 5.49, "onset_above_band_gap_eV": 1.27, "onset_of_direct_absorption_at_10_per_μm_eV": 6.2, "direct_absorption_at_589_nm_per_μm": 0, "efficiency_of_an_ideal_solar_cell_0.5_μm_thick_by_direct_absorption_percent": 0.0}, "ground_state": {"method": "r²SCAN+U", "program": "dft", "energy_above_hull_meV_per_atom": 32, "magnetic_order": "ferromagnetic", "kind_of_order_is_decided_in_this_method": false}, "notes_on_the_results": {"notes": ["Every transition is moved up by 2.29 eV, which makes the least direct gap 4.39 eV, as in HSE06. The band gap in HSE06 is 4.22 eV, and without a phonon or the flip of a spin nothing is absorbed between the two.", "The transition across r²SCAN+U's least direct gap, at M, is forbidden or nearly so: its Kane energy 2|p|²/m is under 0.01 eV. The first transition at that point whose mean Kane energy is 1 eV or more lies 1.94 eV higher.", "Direct absorption that is under 1 per μm, but can still matter in a thick piece, begins at the least direct gap of 4.39 eV.", "Up to 11 eV, the mean ε₂, smoothed by 0.1 eV, has peaks of 6.4 at 7.5 eV and 3.4 at 10.1 eV.", "The shift exceeds the gap that it corrects, so the strength of the absorption near the edge is uncertain. Where that absorption is strong, the index is uncertain too, even at long wavelengths. In a magnet one shift for all transitions is crude, and those within an ion's own shell, which colour many such crystals, are missing. With Pb, spin–orbit coupling could lower the edge by anything from almost nothing to about 1.2 eV, and no value from this spectrum is corrected for that. If p, d or f levels of Pb form a band edge, spin–orbit coupling mixes them, which can brighten a weak or forbidden transition, though not one that parity forbids. r²SCAN+U misplaces the f levels of Ce, so the transitions from or to them are unreliable.", "The remaining notes are on the crystal's structure and ground state.", "The magnetic order is undecided, since the lowest states are too close to rank with confidence. The spins lie 7.2 Å or more apart and hardly couple, so they would be paramagnetic at all but the lowest temperatures."]}, "run_times": {"this_property": ["HSE06 single point with band energies (18 atoms, 18 k-points, bands at 2 k-points, spin-polarised): 9.0 min on 16 vCPUs (Intel Xeon).", "r²SCAN+U single point with independent-particle optics, 2 runs (18 atoms, 75 k-points, spin-polarised): 52 s (1 k-point for the optics, 60 empty bands) and 10 min (127 empty bands, k·p interpolation between the k-points) on 16 vCPUs (Intel Xeon).", "Together these used 5.4 vCPU-hours."]}}